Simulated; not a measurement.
{"formula": "(NH4)3Al2(PO4)3", "space_group": "C2/c", "property": "refractive index and optical absorption", "method": {"name": "r²SCAN by independent particles, moved to HSE06's gap, without excitons, local fields, phonons or spin–orbit coupling", "program": "dft", "known_error": "In our tests on 54 crystals with direct gaps over 1.2 eV, it missed the refractive index measured below the gap by 3% on average, while Abbe numbers were about a quarter too high, and absorption near the edge was often only half the measured."}, "notes": ["The onsets share the error of HSE06's gap. In our tests on 19 crystals other than halides to which it gave over 6 eV, HSE06 missed the measured gap, mostly an edge of absorption, by 0.65 eV on average, and was usually too narrow.", "The remaining notes are on the crystal's structure and ground state.", "The gap in r²SCAN is typically 20 to 30% too narrow, by our tests."], "structure": {"cell": {"a": 13.254, "b": 10.135, "c": 8.917, "beta": 110.62}, "sites": [["N", "4e", 0, 0.1087, 0.25], ["N", "8f", 0.1112, 0.2023, 0.9584], ["H", "8f", 0.0321, 0.1704, 0.9328], ["H", "8f", 0.0414, 0.0453, 0.1985], ["H", "8f", 0.0533, 0.1666, 0.3343], ["H", "8f", 0.1116, 0.2566, 0.8609], ["H", "8f", 0.1372, 0.2626, 0.0571], ["H", "8f", 0.1606, 0.1206, 0.9746], ["Al", "8f", 0.1668, 0.4234, 0.5799], ["P", "4e", 0, 0.5069, 0.25], ["P", "8f", 0.2079, 0.1214, 0.658], ["O", "8f", 0.0562, 0.4156, 0.3934], ["O", "8f", 0.0784, 0.402, 0.7069], ["O", "8f", 0.0921, 0.0921, 0.6417], ["O", "8f", 0.2122, 0.4208, 0.1758], ["O", "8f", 0.2298, 0.2701, 0.6531], ["O", "8f", 0.2326, 0.0478, 0.5243]], "relaxed_in": "r²SCAN", "starting_structure": "a measured one from the Crystallography Open Database"}, "values": {"refractive_index_at_long_wavelengths": 1.57, "electronic_permittivity": 2.45, "refractive_index_at_589_nm": 1.58, "refractive_index_at_589_nm_by_polarisation": {"along c": 1.56, "perpendicular to the bc plane": 1.57, "along b": 1.59}, "birefringence_at_long_wavelengths": 0.023, "birefringence_at_589_nm": 0.024, "abbe_number": 86, "onset_of_direct_absorption_at_1_per_μm_eV": 7.84, "onset_above_band_gap_eV": 1.0, "onset_of_direct_absorption_at_10_per_μm_eV": 8.81, "direct_absorption_at_589_nm_per_μm": 0, "efficiency_of_an_ideal_solar_cell_0.5_μm_thick_by_direct_absorption_percent": 0.0}, "ground_state": {"method": "r²SCAN", "program": "dft", "energy_above_hull_meV_per_atom": 0, "magnetic_order": "none"}, "notes_on_the_results": {"notes": ["Every transition is moved up by 1.20 eV, which makes the least direct gap 6.84 eV, as in HSE06. That is also its band gap.", "The transition across r²SCAN's least direct gap, at Γ, is forbidden or nearly so: its Kane energy 2|p|²/m is under 0.01 eV. The first transition at that point whose mean Kane energy is 1 eV or more lies 1.31 eV higher.", "Direct absorption that is under 1 per μm, but can still matter in a thick piece, begins at the least direct gap of 6.84 eV.", "Some polarisation reaches 1 per μm at 7.77 eV, and at 8.10 eV all of them do, a spread of 0.33 eV. The first polarisation lies at 35° from c and the last at 41° from c, 76° apart.", "Up to 14 eV, the mean ε₂, smoothed, has a peak of 2.8 at 12.0 eV."]}, "run_times": {"this_property": ["HSE06 single point with band energies (64 atoms, 12 k-points, bands at 3 k-points): 45 s on 16 vCPUs (AMD EPYC).", "r²SCAN single point with independent-particle optics, 2 runs (64 atoms, 36 k-points): 36 s (1 k-point for the optics, 106 empty bands) and 8.6 min (152 empty bands) on 16 vCPUs (AMD EPYC).", "Together these used 2.7 vCPU-hours."]}}